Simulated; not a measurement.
{"material": "amorphous Ti₀.₆Hf₀.₄O₂ on monolayer WSe₂", "family": "amorphous insulators on monolayer channels", "design": {"channel": "WSe2", "host": "Ti", "guest": "Hf", "share": 0.4, "nitrogen": 0}, "what": "one cell of amorphous Ti₀.₆Hf₀.₄O₂", "formula": "Hf14Ti21O70", "method": "Quenched from the melt with the learned potential PET-MAD, which also gave the vibrations, and relaxed with its cell in r²SCAN (our DFT code). The gap with vibrations is from one snapshot, so its difference from the gap at rest is noisy. A gap is at Γ. It passes over one filled level for every 20 anions, and up to as many empty ones that are spread over fewer than ten atoms. The optical permittivity is from r²SCAN in VASP.", "check_against_measurements": {"summary": "This method failed its check, against 20 barriers for holes by photoemission on MoS₂ and WS₂ of one or more layers. A change of insulator was 1.31 eV off (root mean square), where 0.5 was allowed and predicting no change gives 1.28. The values were 1.0 eV off, and the worst, one each of TiO₂ and ZnO, 2.5 eV. Three changes of channel on silica were 0.95 eV off, against 0.57. Six conduction edges by internal photoemission were from 0.4 eV too low to 1.4 eV too high. These figures are from before hydrogen was tethered to the anions in the melt. The channel's gap, which the barrier for electrons subtracts, is unchecked, as are the density, the permittivity and the bonds.", "properties": {}}, "caveats": ["By our own rule, a cell is partly crystallised if its cations' strongest Bragg peak is over half a perfect crystal's. Glassy ones have 0.15 to 0.4 of it, and some lie between.", "The hybrid's gaps of these glasses can miss those of real films by about 2 eV either way. Silica's is 9.9 eV against a measured 8.9 (Afanas'ev and Stesmans, 2000)."], "quench_ps": 13.8, "partly_crystallised": false, "density_g_cm3": 5.847, "optical_permittivity_zz": 4.7, "gap_ev": {"r2scan": 3.479, "hse06": 4.631, "dielectric_dependent_pbe0": 5.039, "dielectric_dependent_pbe0_with_vibrations": 4.925}, "cations": {"Hf": {"anions_around": 6.357, "median_bond_angstrom": 2.101}, "Ti": {"anions_around": 5.571, "median_bond_angstrom": 1.928}}, "largest_force_left_ev_angstrom": 0.068, "structure_from_learned_potential": {"lattice_angstrom": [[11.067, 0.0, 0.0], [0.0, 11.067, 0.0], [0.0, 0.0, 11.067]], "sites_fractional": [["O", 0.5473, 0.3661, 0.449], ["O", 0.5068, 0.2531, 0.6718], ["O", 0.018, 0.1128, 0.5719], ["O", 0.9402, 0.126, 0.052], ["O", 0.5433, 0.8996, 0.3286], ["O", 0.769, 0.3279, 0.8533], ["O", 0.0706, 0.3231, 0.8437], ["Ti", 0.4675, 0.5787, 0.7619], ["Ti", 0.6394, 0.7429, 0.9697], ["O", 0.2419, 0.187, 0.1504], ["Ti", 0.7009, 0.6028, 0.5994], ["O", 0.3882, 0.9839, 0.6398], ["O", 0.6621, 0.5173, 0.0268], ["Ti", 0.7372, 0.5133, 0.8725], ["Ti", 0.077, 0.0283, 0.4293], ["O", 0.0389, 0.5307, 0.4671], ["Hf", 0.9708, 0.6533, 0.9942], ["O", 0.0461, 0.9865, 0.2613], ["O", 0.1618, 0.5012, 0.0123], ["O", 0.3896, 0.7019, 0.6874], ["Hf", 0.8258, 0.0991, 0.6387], ["Hf", 0.2936, 0.1074, 0.9744], ["Ti", 0.5231, 0.092, 0.6838], ["O", 0.8196, 0.5299, 0.7143], ["O", 0.3837, 0.7825, 0.4334], ["O", 0.2032, 0.3739, 0.2914], ["Ti", 0.8314, 0.8482, 0.4768], ["O", 0.4821, 0.7119, 0.0323], ["O", 0.4237, 0.0287, 0.0728], ["O", 0.1172, 0.7319, 0.2935], ["Hf", 0.4968, 0.7733, 0.2138], ["O", 0.8588, 0.9156, 0.6657], ["O", 0.362, 0.5107, 0.455], ["O", 0.8835, 0.7164, 0.3726], ["Ti", 0.5623, 0.0443, 0.9969], ["O", 0.1432, 0.7255, 0.026], ["Hf", 0.4664, 0.4675, 0.3057], ["O", 0.6779, 0.7639, 0.141], ["O", 0.447, 0.2986, 0.2234], ["Hf", 0.6219, 0.2545, 0.1689], ["O", 0.7074, 0.7589, 0.543], ["O", 0.0106, 0.8778, 0.4751], ["O", 0.9492, 0.6889, 0.6007], ["Ti", 0.0531, 0.7008, 0.4348], ["Ti", 0.9875, 0.8178, 0.702], ["Hf", 0.4163, 0.9579, 0.4574], ["Hf", 0.3061, 0.2002, 0.3272], ["O", 0.8908, 0.3567, 0.3548], ["O", 0.4623, 0.0977, 0.8511], ["O", 0.7784, 0.895, 0.311], ["Ti", 0.2138, 0.3692, 0.1178], ["O", 0.5316, 0.6295, 0.2981], ["Ti", 0.8318, 0.7641, 0.217], ["Ti", 0.3398, 0.6635, 0.5325], ["O", 0.5458, 0.5418, 0.6109], ["O", 0.0413, 0.348, 0.6008], ["O", 0.2041, 0.1331, 0.7785], ["O", 0.6139, 0.6502, 0.8153], ["O", 0.677, 0.1122, 0.752], ["O", 0.2886, 0.9351, 0.891], ["O", 0.9495, 0.8097, 0.1106], ["O", 0.0562, 0.309, 0.1025], ["Ti", 0.6144, 0.276, 0.8295], ["Hf", 0.3051, 0.6415, 0.0485], ["O", 0.5903, 0.2227, 0.9869], ["O", 0.3156, 0.7932, 0.1707], ["O", 0.9885, 0.7569, 0.8472], ["O", 0.151, 0.0138, 0.0572], ["O", 0.5737, 0.4316, 0.8261], ["O", 0.7524, 0.511, 0.4826], ["Hf", 0.9238, 0.2824, 0.9589], ["Ti", 0.9833, 0.5209, 0.6397], ["O", 0.343, 0.5098, 0.1627], ["O", 0.1303, 0.8972, 0.6858], ["O", 0.4519, 0.1002, 0.347], ["O", 0.5773, 0.0338, 0.5303], ["O", 0.6417, 0.0703, 0.155], ["O", 0.2865, 0.3029, 0.9614], ["Ti", 0.0639, 0.1273, 0.1549], ["O", 0.0915, 0.1834, 0.3432], ["O", 0.6548, 0.4283, 0.249], ["Ti", 0.256, 0.9741, 0.7447], ["O", 0.7763, 0.2602, 0.5625], ["Ti", 0.7733, 0.4734, 0.1359], ["O", 0.8777, 0.6006, 0.1643], ["O", 0.7937, 0.6811, 0.9362], ["O", 0.7912, 0.3118, 0.0995], ["O", 0.8948, 0.479, 0.9647], ["O", 0.9292, 0.1597, 0.7866], ["Ti", 0.4235, 0.3746, 0.5614], ["Hf", 0.0558, 0.3565, 0.4111], ["Ti", 0.0651, 0.2115, 0.712], ["Hf", 0.1354, 0.8516, 0.1567], ["O", 0.1854, 0.6975, 0.539], ["Hf", 0.223, 0.4369, 0.844], ["O", 0.3498, 0.5683, 0.8892], ["O", 0.243, 0.0251, 0.4237], ["O", 0.8051, 0.0246, 0.4724], ["O", 0.6955, 0.2117, 0.331], ["O", 0.3112, 0.2761, 0.4946], ["Hf", 0.6618, 0.036, 0.3505], ["O", 0.3463, 0.4414, 0.7029], ["Ti", 0.7394, 0.3474, 0.4327], ["O", 0.6263, 0.9028, 0.9381], ["O", 0.093, 0.5398, 0.7503]]}, "structure_after_r2scan": {"lattice_angstrom": [[10.9, 0.442, 0.097], [0.442, 11.204, 0.122], [0.097, 0.122, 10.774]], "sites_fractional": [["O", 0.5386, 0.3755, 0.4551], ["O", 0.4932, 0.2569, 0.6832], ["O", 0.0185, 0.1115, 0.5739], ["O", 0.9302, 0.1253, 0.0673], ["O", 0.5464, 0.8884, 0.335], ["O", 0.7732, 0.3301, 0.8465], ["O", 0.0711, 0.32, 0.8418], ["Ti", 0.4679, 0.5853, 0.7816], ["Ti", 0.6563, 0.7469, 0.9527], ["O", 0.2505, 0.1721, 0.1499], ["Ti", 0.6825, 0.621, 0.5987], ["O", 0.3992, 0.9761, 0.6588], ["O", 0.6619, 0.5391, 0.0191], ["Ti", 0.7469, 0.5118, 0.8642], ["Ti", 0.083, 0.0232, 0.4347], ["O", 0.0428, 0.5278, 0.4615], ["Hf", 0.9891, 0.6378, 0.9862], ["O", 0.0516, 0.9817, 0.267], ["O", 0.1314, 0.4893, 0.0078], ["O", 0.3582, 0.7209, 0.7253], ["Hf", 0.8372, 0.0967, 0.6442], ["Hf", 0.2939, 0.0906, 0.964], ["Ti", 0.5204, 0.0933, 0.6928], ["O", 0.8147, 0.528, 0.6988], ["O", 0.379, 0.7837, 0.4695], ["O", 0.193, 0.3639, 0.2899], ["Ti", 0.8389, 0.8482, 0.4841], ["O", 0.4879, 0.7336, 0.9958], ["O", 0.4512, 0.9913, 0.0788], ["O", 0.1335, 0.73, 0.2937], ["Hf", 0.495, 0.819, 0.1797], ["O", 0.8721, 0.915, 0.6713], ["O", 0.348, 0.52, 0.4489], ["O", 0.8934, 0.7159, 0.3715], ["Ti", 0.58, 0.0429, 0.9945], ["O", 0.1598, 0.7069, 0.0329], ["Hf", 0.4511, 0.4787, 0.294], ["O", 0.6799, 0.7656, 0.1318], ["O", 0.4447, 0.3018, 0.2335], ["Hf", 0.6226, 0.2609, 0.1678], ["O", 0.7034, 0.7728, 0.5439], ["O", 0.0201, 0.8723, 0.4793], ["O", 0.9422, 0.6938, 0.5981], ["Ti", 0.0622, 0.6946, 0.4339], ["Ti", 0.0139, 0.8134, 0.6936], ["Hf", 0.4232, 0.9532, 0.4696], ["Hf", 0.3073, 0.1977, 0.3267], ["O", 0.8762, 0.3703, 0.3516], ["O", 0.4629, 0.0877, 0.8641], ["O", 0.7821, 0.8956, 0.3093], ["Ti", 0.2063, 0.3629, 0.1115], ["O", 0.4654, 0.6453, 0.2251], ["Ti", 0.8352, 0.7626, 0.2136], ["Ti", 0.3383, 0.6566, 0.553], ["O", 0.5143, 0.5878, 0.6078], ["O", 0.036, 0.3479, 0.6012], ["O", 0.2125, 0.1307, 0.7937], ["O", 0.6212, 0.6555, 0.7965], ["O", 0.6773, 0.1172, 0.7585], ["O", 0.3029, 0.9166, 0.9041], ["O", 0.9504, 0.8017, 0.1004], ["O", 0.0512, 0.2972, 0.1032], ["Ti", 0.621, 0.2818, 0.8222], ["Hf", 0.3351, 0.6477, 0.0667], ["O", 0.5883, 0.2284, 0.9801], ["O", 0.3118, 0.8189, 0.1602], ["O", 0.0153, 0.7576, 0.8452], ["O", 0.1463, 0.0135, 0.0511], ["O", 0.5753, 0.4426, 0.8127], ["O", 0.7203, 0.5213, 0.4786], ["Hf", 0.9253, 0.2758, 0.9589], ["Ti", 0.9801, 0.5223, 0.6354], ["O", 0.3233, 0.4914, 0.1536], ["O", 0.1455, 0.9084, 0.6889], ["O", 0.4609, 0.0957, 0.3504], ["O", 0.577, 0.0373, 0.5389], ["O", 0.6491, 0.0778, 0.1551], ["O", 0.2869, 0.3011, 0.9616], ["Ti", 0.0624, 0.1256, 0.1606], ["O", 0.083, 0.179, 0.3452], ["O", 0.6382, 0.4389, 0.2428], ["Ti", 0.2954, 0.8801, 0.7505], ["O", 0.7698, 0.2633, 0.569], ["Ti", 0.7712, 0.4801, 0.134], ["O", 0.8809, 0.5964, 0.1579], ["O", 0.8103, 0.6749, 0.9122], ["O", 0.7845, 0.3193, 0.0975], ["O", 0.8905, 0.4704, 0.9641], ["O", 0.938, 0.153, 0.7973], ["Ti", 0.4065, 0.3746, 0.5613], ["Hf", 0.0439, 0.3534, 0.4103], ["Ti", 0.0776, 0.2019, 0.7213], ["Hf", 0.129, 0.8509, 0.145], ["O", 0.1746, 0.6904, 0.5676], ["Hf", 0.2179, 0.4371, 0.8458], ["O", 0.3501, 0.5539, 0.906], ["O", 0.2518, 0.0275, 0.4273], ["O", 0.8059, 0.0239, 0.4759], ["O", 0.693, 0.2138, 0.3352], ["O", 0.3027, 0.2768, 0.5002], ["Hf", 0.6594, 0.0387, 0.3515], ["O", 0.3375, 0.4676, 0.6955], ["Ti", 0.725, 0.3526, 0.4368], ["O", 0.6565, 0.9085, 0.927], ["O", 0.0744, 0.5394, 0.7633]]}, "run_times": ["r²SCAN and HSE06 on the channel in our DFT code, 2 runs (3 to 12 atoms): 24 to 45 s each on 16 vCPUs (AMD EPYC, Intel Xeon).", "melt, quench and vibrations of the glass with PET-MAD, 6 runs (105 atoms): 894 to 1,101 s each on 4 vCPUs (Intel Xeon).", "r²SCAN relaxation of the glass in our DFT code, 6 runs (105 atoms): 194 to 494 s each on 16 vCPUs (AMD EPYC).", "levels of the glass in our DFT code, once with HSE06 and twice with dielectric-dependent PBE0, 6 runs (105 atoms): 345 to 821 s each on 16 vCPUs (AMD EPYC, Intel Xeon).", "melt and quench of the film with PET-MAD, 16 runs (132 atoms): 2,167 to 2,782 s each on 4 vCPUs (AMD EPYC).", "relaxation of the sheet on the film with PET-MAD and D3, 16 runs (168 atoms): 325 to 737 s each on 4 vCPUs (AMD EPYC, Intel Xeon).", "r²SCAN+rVV10 relaxation of the stack in our DFT code, 16 runs (168 atoms): 107 to 567 s each on 16 vCPUs (AMD EPYC, Intel Xeon)."]}